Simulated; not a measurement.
{"formula": "KTbHgBr6", "space_group": "P-31c", "property": "effective masses", "method": {"name": "r²SCAN+rVV10 without spin–orbit coupling or phonons, as the bare bands' conductivity masses, averaged over each edge's carriers at 300 K", "program": "Our DFT code and BoltzTraP2 26.3.1"}, "notes": ["A carrier's mass is the harmonic mean over directions.", "The distance to the next band is the least at one k-point, among the states within 0.1 eV of the edge.", "Spin–orbit coupling on its heavy atoms can change the masses markedly.", "Real 4f levels, which are left out, can lie within the gap, and then take the place of a band edge.", "Spin–orbit coupling splits a degenerate valence top, and can make the holes' density-of-states mass lighter.", "The remaining notes are on the crystal's structure and ground state.", "Tb is calculated as trivalent, with its 4f electrons held in the core, so their moment and levels are left out. Its PAW file is pslibrary's, regenerated with an added f projector that was set by agreement with VASP.", "The gap in r²SCAN+rVV10 is usually too narrow, but the 4f levels that are left out, above all Pr's and Tb's, can really lie inside a wide gap, and make the real one narrower still.", "The ground state's values with spin–orbit coupling are our DFT code's without it, plus the changes that VASP finds in r²SCAN, since our DFT code can't add it with our PAW files that hold 4f electrons in the core."], "caution": "Some of these results are doubtful; see the notes after them.", "structure": {"cell": {"a": 7.224, "c": 13.821}, "sites": [["K", "2b", 0, 0, 0], ["Tb", "2c", "1/3", "2/3", 0.25], ["Hg", "2d", "2/3", "1/3", 0.25], ["Br", "12i", 0.0012, 0.37, 0.1316]], "relaxed_in": "r²SCAN+rVV10", "starting_structure": "a calculated one from the Alexandria database"}, "values": {"electron_mass_mₑ": 1.1, "electron_masses_by_direction_mₑ": {"in the ab plane": 0.8, "along c": 4.8}, "electron_density_of_states_mass_mₑ": 1.1, "effective_density_of_conduction_states_at_300_K_per_cm3": 3.1e+19, "conduction_bottom_at": "Γ", "distance_to_the_next_conduction_band_eV": 0.0, "hole_mass_mₑ": 7.4, "hole_masses_by_direction_mₑ": {"in the ab plane": 5.3, "along c": 38}, "hole_density_of_states_mass_mₑ": 14, "effective_density_of_valence_states_at_300_K_per_cm3": 1.3e+21, "valence_top_at": "Γ", "distance_to_the_next_valence_band_eV": 0.0}, "ground_state": {"method": "r²SCAN+rVV10", "program": "our DFT code", "energy_above_hull_meV_per_atom": 48, "magnetic_order_without_4f_moments": "none"}, "notes_on_the_results": {"notes": ["Two bands meet at the valence top, to within 5 meV."], "on_the_method": {"known_error": "We have no test on bands as narrow as its holes', whose masses depend strongly on the functional, and whose real carriers often hop as small polarons."}}, "run_times": {"this_property": ["Our DFT code, r²SCAN+rVV10 single point with band energies, 5 runs (18 atoms, 32 k-points): from 8 s (bands at 41 k-points) to 53 s (bands at 320 k-points) on 16 vCPUs, summing to 2.3 min.", "Our DFT code, r²SCAN+rVV10 single point with band energies (18 atoms, 32 k-points, bands at 1 k-point): 8 s on 4 vCPUs (AMD EPYC).", "BoltzTraP2, band interpolation and Boltzmann transport (18 atoms, 10 bands, 117 irreducible k-points): 3 s on 4 vCPUs (AMD EPYC).", "Together these used 38 vCPU-minutes."]}}